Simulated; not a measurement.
{"formula": "Ga4SiO8", "space_group": "C2/m", "property": "band gap", "method": {"name": "HSE06, without phonons or spin–orbit coupling, but for the values that name the coupling", "program": "dft"}, "notes": ["HSE06's band edges were sought on its k-mesh, at points where the ground state's bands lie at or near their edges, and where its own levels pointed to a narrower gap. So a place that symmetry doesn't fix is usually taken from those bands, and is only rough.", "Coordinates of k are in the reciprocal axes of the conventional cell."], "structure": {"cell": {"a": 12.292, "b": 2.942, "c": 9.312, "beta": 126.21}, "sites": [["Ga", "4i", 0.2434, 0, 0.6433], ["Ga", "4i", 0.461, 0, 0.2772], ["Si", "2a", 0, 0, 0], ["O", "4i", 0.1157, 0, 0.7032], ["O", "4i", 0.1522, 0, 0.2067], ["O", "4i", 0.3544, 0, 0.5367], ["O", "4i", 0.4447, 0, 0.068]], "relaxed_in": "r²SCAN", "starting_structure": "a calculated one from the Alexandria database"}, "values": {"band_gap_eV": 4.6, "gap_type": "indirect, but nearly direct", "valence_top_at": "near k = (0.56, 0, −0.31)", "conduction_bottom_at": "Γ", "least_direct_gap_eV": 4.62, "least_direct_gap_at": "Γ", "band_gap_with_spin_orbit_eV": 4.6}, "ground_state": {"method": "r²SCAN", "program": "dft", "energy_above_hull_meV_per_atom": 65, "band_gap_eV": 3.41, "magnetic_order": "none"}, "notes_on_the_results": {"notes": ["At their nearest, the two edges' k-points lie 0.29 Å⁻¹ apart.", "Spin–orbit coupling doesn't change the gap in r²SCAN on this structure, and so is taken not to change HSE06's."], "on_the_method": {"known_error": "In our tests on crystals other than halides to which it gave 4 to 6 eV, HSE06 missed 14 measured band gaps by 0.4 eV on average, nearly always too narrow, and 28 edges of absorption by as much, either way."}}, "run_times": {"this_property": ["HSE06 single point with band energies (13 atoms, 48 k-points, bands at 1 k-point): 7.7 min on 16 vCPUs (AMD EPYC).", "r²SCAN+SOC single point with band energies (13 atoms, 81 k-points, with a search for the band edges over many further k-points): 79 s on 16 vCPUs (AMD EPYC).", "Together these used 2.4 vCPU-hours.", "Of these, the runs added for a study of the band edges with spin–orbit coupling (methods run: r²SCAN+SOC) used 21 vCPU-minutes.", "A calculation may also rest on runs that weren't added for it."]}}